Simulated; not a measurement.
{"formula": "Hg3MoTe2F6", "space_group": "C2/m", "property": "band gap", "method": {"name": "HSE06, without phonons or spin–orbit coupling", "program": "dft", "known_error": "In our one test on a magnet of a 4d or 5d metal HSE06's gap was about 2 eV wider than the measured one, and in 44 magnetic insulators of 3d metals it missed by 0.7 eV on average."}, "notes": ["The least direct gap is taken within one spin.", "Spin–orbit coupling, which is left out, may narrow this gap.", "In our tests on 257 tellurides, it took 0.2 eV off the gap in the median, and up to 0.6.", "HSE06's band edges were sought on its k-mesh, at points where the ground state's bands lie at or near their edges, and where its own levels pointed to a narrower gap. So a place that symmetry doesn't fix is usually taken from those bands, and is only rough.", "An atomic sphere holds only a third to three quarters of a 4d or 5d ion's spin.", "Coordinates of k are in the reciprocal axes of the conventional cell.", "The remaining notes are on the crystal's structure and ground state.", "r²SCAN+U+rVV10 can choose the wrong magnetic order, or give one to a crystal that really has none."], "caution": "The crystal's structure or ground state is in some doubt; see the notes after the results.", "values": {"band_gap_eV": 1.88, "gap_type": "indirect", "valence_top_at": "Γ", "conduction_bottom_at": "near k = (0.01, 0.37, −0.49)", "least_direct_gap_eV": 1.99, "least_direct_gap_at": "near k = (0.01, 0.37, −0.49)", "band_gap_with_spin_orbit_eV": null, "sizes_of_the_largest_moments_within_atomic_spheres_μB": {"Mo": 1.09}}, "structure": {"cell": {"a": 13.592, "b": 7.293, "c": 4.9, "beta": 100.28}, "sites": [["Hg", "2a", 0, 0, 0], ["Hg", "4f", 0.25, 0.25, 0.5], ["Mo", "2d", 0, 0.5, 0.5], ["Te", "4i", 0.1989, 0, 0.1026], ["F", "4i", 0.3977, 0, 0.7311], ["F", "8j", 0.0739, 0.2961, 0.7133]], "relaxed_in": "r²SCAN+U+rVV10 (U = 2.7 eV on Mo)", "starting_structure": "a calculated one from the Alexandria database"}, "ground_state": {"method": "r²SCAN+U+rVV10", "program": "dft", "energy_above_hull_meV_per_atom": 0, "band_gap_eV": 1.55, "band_gap_with_spin_orbit_eV": 1.53, "magnetic_order": "ferromagnetic", "kind_of_order_is_decided_in_this_method": false}, "notes_on_the_results": {"notes": ["Both edges belong to the majority spin.", "HSE06 with spin–orbit coupling isn't set up here for magnets. The change that the coupling makes in r²SCAN+U+rVV10 would leave a gap of 1.86 eV, but what it does to this partly filled shell there needn't hold in HSE06.", "The remaining notes are on the crystal's structure and ground state.", "The magnetic order is undecided, since the lowest states are too close to rank with confidence.", "The gap depends on the order: in r²SCAN+U+rVV10 and on the same k-points, another state, with opposed spins and no net moment, has a gap that is 0.15 eV wider.", "The gap in r²SCAN+U+rVV10 may be too narrow, but a U on Mo or W can also open a gap in a crystal that is really a metal."]}, "run_times": {"this_property": ["HSE06 single point with band energies, 2 runs (12 atoms, 30 k-points, bands at 5 k-points, spin-polarised): 38 to 47 s each on 16 vCPUs (Intel Xeon).", "PBEsol+U single point, 2 runs (12 atoms, 12 k-points, spin-polarised): 6 to 8 s each on 4 vCPUs (Intel Xeon).", "PBEsol+U search for the lowest filling of the orbitals (12 atoms, 12 k-points, spin-polarised, light settings): 93 s on 4 vCPUs (Intel Xeon).", "Together these used 30 vCPU-minutes."]}}